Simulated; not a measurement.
{"property": "core-level binding energies and their shifts (XPS)", "surface": "bare wurtzite ZnO(10-10)", "species": "HBr (hydrogen bromide), after a reaction on the surface. It is split into Br (bonded to the surface's Zn) and H (bonded to the surface's O). Within the adsorbate 1 Br–H bond opened.", "structure_from": "r²SCAN+rVV10 in our DFT code relaxed it, after a search with a learned potential. That search was for the whole adsorbate and met this product on the way, so other products may lie lower, and the barrier to it wasn't calculated. In that functional it lies at -2.44 eV from the clean slab and the free adsorbate.", "series": ["Core levels of the products of the adsorption of the hydrides of Ge, As, Se and Br on bare wurtzite ZnO(10-10), changing the element", "Core levels of the products of the adsorption of the hydrogen halides on bare wurtzite ZnO(10-10), changing the halogen", "Core levels of the products of the adsorption of HBr on the bare nonpolar faces of hexagonal semiconductors, changing the compound", "Core levels of the products of the adsorption of HBr on bare oxides, changing the oxide", "Core levels of the products of the adsorption of HBr on wurtzite ZnO(10-10), changing how the surface is ended"], "slab": "The slab was cut from the bulk crystal, with 4 bilayers, of which the lowest 2 are held. Its back is bare and relaxed. Here its cell has 64 Zn, 64 O, Br and H in all, on 1.34 nm², which makes 0.75 of the added species per nm².", "definition": "A binding energy is the energy that takes one electron out of that atom's core shell, with the other electrons relaxed and the nuclei held, as in the main line of an X-ray photoelectron spectrum (XPS). It counts from the clean face's vacuum level, with the substrate's own lines held where they are on the clean face, as spectra are aligned in practice. A measured spectrum counts from the sample's Fermi level, and so lies several eV lower, so it's the distances between the lines here, the substrate's included, that compare with one. A shift is this line less the other, so that a positive one is a higher binding energy. Its initial-state part is the change in the depth of the shell's Kohn–Sham level without a hole, and its final-state part is the rest, which is negative where the hole is better screened. Satellites, multiplets and vibrations are left out.", "method": "Plane-wave PAW DFT in VASP 6.6.1, in r²SCAN, HSE06 and PBEsol, all on that one structure, with a cutoff of 450 eV, real-space projectors, Gaussian smearing of 0.05 eV, the Γ point, and the Coulomb kernel cut off across the vacuum. The PAW files are Zn, O, Br_GW and H. Each energy is the difference of two self-consistent total energies, with and without the hole (ΔSCF). The hole is spherical and has no spin, and the rest of the core is frozen. The runs have no spin. The electron leaves the slab. Our own classical correction turns the thin slab, with a hole in every cell, into a thick solid with one hole. It treats the hole as a charge in a layered dielectric (after Komsa and Pasquarello, Phys. Rev. Lett. 110, 095505, 2013), whose permittivity is the slab's own answer to a field in r²SCAN. With a hole the bands' fillings are held, with few or no empty bands, so VASP's warnings of too few bands and of their order are expected. The energy is minimised until a step gains under 3 meV, or for at most 16 steps (twice, if those still gain over 30), in PBEsol from the ground state's orbitals, and then in each other functional from the last one's. That aims at the state which grows out of the ground state, though where the hole pulls an empty level down, electrons can drift into it. Charges are Bader's, from critic2, and count the hole's own. They're only a rough guide to a shift, since a hole makes its atom's basin swell, and the border between two atoms of one element moves easily. So a species' gain of Bader electrons overstates what the hole draws from the slab, most of all where its atom is bonded to the surface. A bond here is a distance within about 0.4 Å of the sum of two covalent radii.", "scale": "The calculation gives only differences, so each functional is made to match one measured line of each element, which no shift depends on: Br 3d5/2 at 77.36 eV in HBr gas (as given by Beach, 1985); Zn 2p3/2 at 1021.8 eV from the Fermi level in zinc (as given by the X-Ray Data Booklet), with HSE06 made to match r²SCAN on ZnMe2 gas instead; O 1s at 539.9 eV in H2O gas (as given by Ozaki et al., 2016). ", "known_errors": "Our lab check was on OH, water and small molecules on oxides, half of them on TiO₂. r²SCAN missed 14 measured shifts between two lines of one element in one sample by 0.30 eV on average, or 11% of their mean size (HSE06 by 0.31 eV and PBEsol by 0.29 eV), and by 1.1 at most, and had the right sign in 14 of the 14 of 0.2 eV or more. It missed 4 distances between lines of unlike elements by 0.34 eV on average, or 0.16% (HSE06 by 0.26 eV and PBEsol by 0.53 eV), and by 0.5 at most. That met our own marks. It had no case like this one, with such a species on this sort of substrate, so these values' errors may be larger. The scale of Zn is set in a metallic crystal, and carries over to other materials less well. On such scales r²SCAN's binding energies of gases were off from measurements by -0.1 to +0.1 eV for Sn, -1.2 to -0.3 eV for Ti, -1.1 to -0.3 eV for Cr, +0.3 to +0.4 eV for Fe and +0.2 to +0.9 eV for Co (at most 0.3%), and no other element was tested. A distance between such a line and another element's has that error too, and shifts between like compounds should be surer. On the molecules by which we chose the PAW files, r²SCAN's shifts differed on average from those of all-electron PySCF, whose whole core relaxes, by 0.08 eV for Br (3%; 4 molecules; 0.01 eV in the final-state part alone), 0.14 eV for Zn (6%; 3 molecules; 0.29 eV in the final-state part alone) and 0.03 eV for O (2%; 8 molecules; 0.05 eV in the final-state part alone). In tests on a few insulators and semiconductors, a line moved by 0.03 eV on average and 0.16 at most with the holes twice as far apart, at the same coverage (21 holes, in PBEsol); by 0.03 eV on average and 0.10 at most with a thicker slab (9 holes, in PBEsol); by 0.01 eV on average and 0.08 at most with a finer k-mesh (15 holes, in PBEsol); by 0.03 eV on average and 0.13 at most with a cutoff of 600 eV and exact projectors (9 holes, in r²SCAN). Between our thin slabs of one compound, the distance of the substrate's own lines from each other varies by up to about 0.4 eV (0.7 in SrTiO₃). No shift of a surface species from a free molecule was checked against measurements, and such a one also has the error of the face's vacuum level. The lines are for this coverage, and include the field of the species in the other cells. In three PBEsol tests outside metals, a quarter of the coverage moved a line by 0.14 to 0.37 eV, or 14 to 27% of the species' change to the vacuum level. A line also depends on its structure: bonds 0.02 Å shorter moved one molecule's Hf 4f by 0.22 eV.", "substrate": {"about": "Its own lines are of a hole on one atom near the clean slab's middle, which is only 5 Å under its outermost atoms, moved by their initial-state shifts to the mean of that element's atoms there.", "binding_energy_eV": {"Zn 2p3/2": {"r²SCAN": 1026.1, "HSE06": 1026.16, "PBEsol": 1026.03}, "O 1s": {"r²SCAN": 535.47, "HSE06": 535.37, "PBEsol": 535.62}}, "electronic_permittivity_in_the_slab's_middle_in_r²SCAN": 4.6, "change_of_the_vacuum_level_from_the_clean_face's_in_r²SCAN_eV": 0.1}, "lines": [{"line": "Br 3d5/2", "atom": "Br1", "which_is": "Br, bonded to 2 Zn of the surface", "atoms_like_it_with_itself": 1, "bond_lengths_ang": {"surface Zn": [2.43, 2.59]}, "height_over_the_clean_face's_outermost_heavy_atom_ang": 2.0, "binding_energy_eV": {"r²SCAN": 74.15, "HSE06": 74.15, "PBEsol": 74.19}, "shifts": [{"from": "free HBr's Br bonded to H", "eV": {"r²SCAN": -3.21, "HSE06": -3.21, "PBEsol": -3.17}, "initial-state_part_in_r²SCAN_eV": -0.74, "final-state_part_in_r²SCAN_eV": -2.47}], "in_r²SCAN": {"bader_charge_without_and_with_the_hole_e": [-0.55, 0.11], "species'_gain_of_bader_electrons_with_the_hole": 0.33, "correction_for_the_hole's_images_already_included_eV": 2.61}}, {"line": "Zn 2p3/2", "atom": "Zn2", "which_is": "surface Zn bonded to 3 O, and to Br of the species", "atoms_like_it_with_itself": 1, "bond_lengths_ang": {"O": [1.89, 1.98, 1.99], "species Br": [2.59]}, "height_over_the_clean_face's_outermost_heavy_atom_ang": 0.0, "binding_energy_eV": {"r²SCAN": 1026.43, "HSE06": 1026.5, "PBEsol": 1026.35}, "shifts": [{"from": "the substrate's own line", "eV": {"r²SCAN": 0.33, "HSE06": 0.34, "PBEsol": 0.32}, "initial-state_part_in_r²SCAN_eV": 0.24, "final-state_part_in_r²SCAN_eV": 0.09}], "in_r²SCAN": {"bader_charge_without_and_with_the_hole_e": [1.23, 1.78], "correction_for_the_hole's_images_already_included_eV": 2.4}}, {"line": "Zn 2p3/2", "atom": "Zn3", "which_is": "surface Zn bonded to 3 O, and to Br of the species", "atoms_like_it_with_itself": 1, "bond_lengths_ang": {"O": [1.94, 1.94, 2.08], "species Br": [2.43]}, "height_over_the_clean_face's_outermost_heavy_atom_ang": 0.0, "binding_energy_eV": {"r²SCAN": 1026.99, "HSE06": 1027.06, "PBEsol": 1026.87}, "shifts": [{"from": "the substrate's own line", "eV": {"r²SCAN": 0.88, "HSE06": 0.9, "PBEsol": 0.84}, "initial-state_part_in_r²SCAN_eV": 0.76, "final-state_part_in_r²SCAN_eV": 0.12}], "in_r²SCAN": {"bader_charge_without_and_with_the_hole_e": [1.23, 1.77], "correction_for_the_hole's_images_already_included_eV": 2.42}}, {"line": "O 1s", "atom": "O4", "which_is": "surface O bonded to H and 3 Zn", "atoms_like_it_with_itself": 1, "bond_lengths_ang": {"H": [0.97], "Zn": [2.01, 2.04, 2.08]}, "height_over_the_clean_face's_outermost_heavy_atom_ang": 0.0, "binding_energy_eV": {"r²SCAN": 537.57, "HSE06": 537.52, "PBEsol": 537.55}, "shifts": [{"from": "the substrate's own line", "eV": {"r²SCAN": 2.1, "HSE06": 2.15, "PBEsol": 1.93}, "initial-state_part_in_r²SCAN_eV": 1.04, "final-state_part_in_r²SCAN_eV": 1.06}], "in_r²SCAN": {"bader_charge_without_and_with_the_hole_e": [-1.29, -0.84], "correction_for_the_hole's_images_already_included_eV": 2.4}}], "agreement_of_the_functionals": {"shifts_whose_sign_they_agree_on": 4, "shifts_whose_sign_they_disagree_on": 0, "their_mean_span": "0.09 eV, or 5% of the shifts' mean size"}, "clean_face's_top_atoms'_binding_energies_in_r²SCAN_eV": ["O bonded to 3 Zn, 0.0 Å deep: 534.74", "Zn bonded to 3 O, 0.3 Å deep: 1026.92", "Zn bonded to 4 O, 0.8 Å deep: 1025.75", "O bonded to 4 Zn, 1.0 Å deep: 535.83"], "structure": {"about": "In Å, with z along the outward normal. The atoms with lines are numbered, and the rest of the species and the slab's nearest atoms follow.", "cell_ang": [[12.903, 0.0, 0.0], [0.0, 10.392, 0.0], [0.0, 0.0, 22.0]], "atoms": ["Br1 0.00 0.00 0.00", "Zn2 1.61 0.44 -1.98", "Zn3 -1.38 0.21 -1.99", "O4 -1.48 2.28 -2.04", "H -1.41 2.52 -1.10", "O 1.73 2.33 -2.01", "O -3.04 -0.22 -2.88", "O 0.14 -0.26 -3.10", "O 3.26 -0.26 -2.86", "Zn -3.17 2.96 -2.91", "Zn 0.22 2.90 -2.96", "Zn 0.17 -2.20 -2.87", "O -1.47 -2.79 -2.06", "Zn -3.11 -2.20 -2.84", "Zn 3.35 2.90 -2.81", "O -3.09 2.32 -4.77", "O 0.10 -5.52 -2.98", "O -3.08 -5.48 -2.96", "O -4.69 2.35 -1.97", "O 0.11 2.33 -4.83", "Zn 3.31 0.34 -4.78", "Zn 3.33 -2.23 -2.80", "Zn 0.13 0.36 -4.92", "Zn -3.06 0.34 -4.82", "Zn 4.92 0.51 -2.32", "O 1.72 -2.91 -2.03", "Zn -4.72 0.53 -2.32", "Zn -1.46 -4.59 -2.41"]}, "run_times": ["the ground state of a slab in VASP, in PBEsol and then r²SCAN and then HSE06, with its answer to a field (130 atoms): 2,726 s on 16 vCPUs (Intel Xeon).", "a core hole of a slab in VASP, in PBEsol and then r²SCAN and then HSE06, 4 runs (130 atoms): 1,809 to 3,045 s each on 16 vCPUs (AMD EPYC, Intel Xeon)."]}